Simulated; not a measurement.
{"formula": "Tl2Mn2Cl7", "space_group": "C2/m", "property": "altermagnetism and spin splitting", "method": {"name": "r²SCAN+U+rVV10 (U = 1.7 eV on Mn)", "program": "dft", "known_error": "Its classing of a given order agreed with a second analysis for all 137 antiferromagnets in our tests, so it is as sure as the calculated order and structure."}, "notes": ["The values leave out spin–orbit coupling.", "The remaining notes are on the crystal's structure and ground state.", "In our tests on five chlorides and bromides, the gap in r²SCAN with a U was up to 1.5 eV too narrow.", "r²SCAN+U+rVV10 can choose the wrong magnetic order, or give one to a crystal that really has none."], "values": {"is_altermagnet": false, "largest_spin_moment_within_a_sphere_μB": 4.09}, "structure": {"cell": {"a": 14.967, "b": 5.16, "c": 7.592, "beta": 109.3}, "sites": [["Tl", "4i", 0.4061, 0, 0.1137], ["Mn", "4i", 0.1608, 0, 0.4942], ["Cl", "2c", 0, 0, 0.5], ["Cl", "4i", 0.1007, 0, 0.1719], ["Cl", "4i", 0.2083, 0, 0.8225], ["Cl", "4i", 0.3277, 0, 0.501]], "relaxed_in": "r²SCAN+U+rVV10 (U = 1.7 eV on Mn)", "starting_structure": "a calculated one from the Alexandria database"}, "ground_state": {"method": "r²SCAN+U+rVV10", "program": "dft", "energy_above_hull_meV_per_atom": 66, "magnetic_order": "antiferromagnetic"}, "notes_on_the_results": {"notes": ["In the calculated order, spins are opposed in half of the Mn–Mn pairs at 3.69 Å and in none at 4.84 Å. The real crystal's pattern can be another.", "It isn't an altermagnet, since a translation takes one spin's atoms to the other's, which makes the two spins' bands the same at every k-point. None of the orders that were searched is one."]}}